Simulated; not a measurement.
{"formula": "NaZnPO4", "space_group": "P2_1/c", "property": "point defect", "of": {"defect": "Mn on Zn's site"}, "method": {"name": "DD-RSH-CAM supercell at one k-point, with the atoms held where r²SCAN left them after a search in PBEsol, and corrected for its size", "program": "VASP 6.6.1, with our DFT code for the band gap and the permittivities, and pydefect 0.10.1 for the correction", "known_error": "Only four levels of V to Ni in semiconductors were checked, which were 0.5 eV from measured ones on average and up to 1.2."}, "notes": ["Charges from +3 to −1 were calculated, in a supercell of 112 atoms whose images lie 12.4 Å apart. There, at one mean-value k-point, away from Γ, VASP relaxed 30 defect structures with PBEsol, and then, with r²SCAN, the best at each charge that the defect held. A relaxation stops, often at its first step in the second functional, once it is predicted to gain under 4 meV more in the first or 8 meV in the second, and that gain is counted. One that runs out of steps may have up to 50 meV left. The size correction (after Kumagai and Oba) uses a static permittivity of 4.7 to 5.8 by axis.", "VASP then ran DD-RSH-CAM on four of the defect's structures and on the perfect cell, with the atoms held. Those are the states that were stable in r²SCAN or might become so, with any other spin that lay lowest in PBEsol but that neither of the two could hold, and the hybrid hasn't tested any other charge. The valence-band top is the perfect cell's highest level, moved by r²SCAN's step from its k-point to the true top, and the gap of 9.0 eV is DD-RSH-CAM's by our DFT code. DD-RSH-CAM's share of exact exchange falls from 100% at short range to 42% at long range, which is the inverse of the crystal's electronic permittivity, and is half way between at 0.4 Å.", "Only the nearest neighbours are listed, so longer bonds may be left out.", "In our tests on nine oxides of Zn, Cd or main-group metals, DD-RSH-CAM's gap was always wider than the measured one, by 0.7 eV on average. So this gap may be too wide, and levels may lie nearer one edge or both than is given.", "The remaining notes are on the crystal's structure and ground state.", "The gap in r²SCAN is typically 20 to 30% too narrow, by our tests."], "caution": "Some of these results are doubtful; see the notes after them.", "structure": {"cell": {"a": 5.201, "b": 9.957, "c": 8.991, "beta": 124.95}, "sites": [["Na", "4e", 0.2007, 0.1164, 0.4841], ["Zn", "4e", 0.3019, 0.6699, 0.5068], ["P", "4e", 0.4202, 0.0983, 0.2195], ["O", "4e", 0.1126, 0.1265, 0.202], ["O", "4e", 0.3055, 0.6441, 0.087], ["O", "4e", 0.4164, 0.1745, 0.0701], ["O", "4e", 0.4724, 0.553, 0.714]], "relaxed_in": "r²SCAN", "starting_structure": "a calculated one from the Materials Project"}, "values": {"host_band_gap_eV": 9.01, "stable_charges": [1, 0], "transition_levels": [{"charges": "+1/0", "above_valence_band_eV": 2.45, "below_conduction_band_eV": 6.56}]}, "ground_state": {"method": "r²SCAN", "program": "our DFT code", "energy_above_hull_meV_per_atom": 0, "magnetic_order": "none"}, "notes_on_the_results": {"notes": ["As the Fermi level rises through the gap, the defect's charge goes from +1 to 0. (+1/0) lies 2.45 eV above the valence-band top and 6.56 eV below the conduction-band bottom. No negative state was found to be stable in the gap.", "Counting from the valence-band top, the study from r²SCAN's energies, in HSE06's gap of 5.9 eV, has (+2/+1) at 0.20 eV; (+1/0) at 1.69 eV. That puts (+2/+1) 5.67 eV and (+1/0) 4.18 eV below HSE06's conduction-band bottom.", "At a charge of +1, with four unpaired electrons and 98% of the atoms' spin on one Mn, it has 4 O at 1.87 to 1.91 Å, where Zn had 4 O at 1.93 to 1.98 Å. At a charge of 0, with five unpaired electrons and 98% of the atoms' spin on one Mn, it has 4 O at 2.01 to 2.07 Å, where Zn had 4 O at 1.93 to 1.98 Å.", "In DD-RSH-CAM some of the charge is in a band at a charge of −1, so that state is left out.", "At a charge of +2, DD-RSH-CAM leaves a force of 1.2 eV/Å, net of any in the perfect cell, on an atom of a localised state that misses being stable by 0.07 eV, so that state might gain up to some tenths of an eV by relaxing.", "At a charge of −1 at least one starting structure didn't settle, or rearranged the whole cell, and is left out. Where Mn has a partly filled d or f shell, its levels are less sure, since its structures and spins come from semilocal functionals, and a hybrid too can misplace such a shell.", "Another form of this crystal is 1 meV per atom lower, so this one may be unstable to a distortion that this supercell can't hold."]}, "run_times": {"this_property": ["Our DFT code, r²SCAN DFPT permittivity and Born charges with their ground state (28 atoms, 24 k-points, further k-points of its own for the field's response): 23 s on 16 vCPUs (AMD EPYC).", "Our DFT code, RPA@r²SCAN dielectric matrix at one q-point with its ground state (28 atoms, 2 k-points, 1,592 empty bands, 150 eV screening cutoff): 53 s on 16 vCPUs (Intel Xeon).", "Our DFT code, DD-RSH-CAM single point (28 atoms, 12 k-points): 89 s on 16 vCPUs (Intel Xeon).", "Our DFT code, DD-RSH-CAM's screened stand-in single point with band energies (28 atoms, 12 k-points, bands at 2 k-points): 89 s on 16 vCPUs (AMD EPYC).", "Our DFT code, r²SCAN single point (28 atoms, 24 k-points): 13 s on 4 vCPUs (AMD EPYC).", "Our DFT code, HSE06 single point with band energies (28 atoms, 12 k-points, bands at 2 k-points): 97 s on 16 vCPUs (AMD EPYC).", "Our DFT code, r²SCAN single point with band energies (28 atoms, 72 k-points, bands at 4 k-points): 10 s on 16 vCPUs (AMD EPYC).", "Our DFT code, r²SCAN DFPT Γ-point phonons, permittivity and Born charges with their ground state (28 atoms, 24 k-points, further k-points of its own for the field's response): 45 s on 16 vCPUs (AMD EPYC).", "pydefect, finite-size charge corrections, 33 runs: 2 to 3 s each on 4 vCPUs, summing to 78 s.", "Its runs, timed or not, include those on the perfect crystal, and the semilocal search for the defect's structures."]}}